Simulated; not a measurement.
{"step": "CH3C(CH2)(CH3)NH2* + O* → CH3C(CH)(CH3)NH2* + OH*", "face": "W(110)", "about": "Part of a network of reactions for the thermal atomic layer deposition of W on itself. The slab was cut from the crystal at rev-vdW-DF2's lattice (a = 3.172 Å), and is 6.7 Å thick, with its lowest 50% of atoms held. In rev-vdW-DF2's tests of this slab with Cl, CO and an adatom, a finer k-mesh than the energies' moved an energy of adsorption by up to 0.04 eV (2.1%), a wider cell (where the site was the same) by 0.010 eV (0.5%), and more held layers by 0.02 eV (0.8%), where the percentages are of those energies' mean size.", "method": "Plane-wave PAW DFT in our DFT code. rev-vdW-DF2 made the structures and vibrations, from starts that learned potentials proposed, and r²SCAN+rVV10, optB88-vdW and RPBE are single points on those structures. optB88-vdW is close kin to rev-vdW-DF2, so their agreement shows little, and RPBE has no dispersion, so it binds large fragments too weakly. A star marks what is adsorbed. Each fragment is alone in its cell on a clean face, where a film that grows is crowded and rough. Energies are electronic, with no zero-point energy unless they say so. The slab is W64, with its lowest 32 atoms held, in a cell of 1.14 nm² by 25 Å, with a dipole correction. Its k-mesh is 3×3 for structures and 3×3 for energies, which are extrapolated from a Gaussian smearing of 0.2 eV. Each energy had a search for lower electronic states. rev-vdW-DF2's also tested for a magnet, and the other methods have spin only where it found one. Wavenumbers are with the slab held still, so by the reduced mass the stretch of a bond to one of its atoms is too low, by up to about half where that atom is much the lighter. Reactants and products are each at their lowest found, and apart, from runs that aren't among those timed here. Atoms count as bonded within 1.22 times the sum of their covalent radii plus 0.1 Å, and hollows of different stacking aren't told apart.", "search": "The learned potential PET-MAD began 18 scans and 40 guesses with the bonds half made, and refined the lowest, which it also tried at 24 other places. Another learned potential climbed from 32 copies of the lowest tops. DFT tried 3 of the lowest paths, and a lower one may exist. Moves between sites and conformers are taken to be faster than the step. One calculator jumped between all these structures, which is the likely cause of any warning on its trajectory's energy.", "known_errors": ["Against 15 barriers of small molecules on Ru, Rh, Ir and NiAl, derived from measurements (three are those of functionals that match molecular beams, one of them RPBE), the mean absolute error was 0.41 eV (46% of the mean size) in rev-vdW-DF2, 0.50 (55%) in r²SCAN+rVV10, 0.35 (39%) in optB88-vdW and 0.16 (18%) in RPBE. On average rev-vdW-DF2 put the 7 from the gas 0.56 eV (77%) too low, the 5 splittings on the surface 0.29 eV (31%) too low and the 3 recombinations 0.28 eV (22%) too high. In rev-vdW-DF2, 29 differences between them of over 0.2 eV (0.87 on average) were 58% off, and 86% had the right sign. So rev-vdW-DF2 missed our pass mark (0.2 eV and 25%, with differences under 50% off and 85% right in sign). RPBE met it. Trends between faces are barely tested. No measured case had a halogen, a precursor or a large ligand, or was on Mo or a silicide.", "A random 162 steps were searched again on PET-MAD alone, about three times as hard and from another seed. In rev-vdW-DF2 its top was over 0.1 eV lower (about 14% of a typical barrier) in 24, and that much higher in 11. Only 10 of the lower ones were converged saddles that lead to the products, and those were at most 0.5 eV lower.", "As a test of the program alone, VASP made r²SCAN+rVV10 single points on the same structures for 1099 steps of smaller fragments without spin. Its barriers differed from our DFT code's by a mean 0.004 eV (0.6% of their mean size), and by at most 0.03."], "outcome": "The top is a saddle that was converged on DFT's forces, with a negative curvature along its mode. DFT relaxations from its two sides gave the structures before and after it. Those could stop at 0.05 eV/Å, so either may be a shelf and no true minimum.", "top_above_the_reactants_eV": {"rev-vdW-DF2": 1.32, "r²SCAN+rVV10": 1.4, "optB88-vdW": 1.38, "RPBE": 1.4, "range": "0.08 eV, 6% of their mean size (0.08 eV without RPBE)"}, "reaction_energy_eV": {"rev-vdW-DF2": 0.55, "r²SCAN+rVV10": 0.51, "optB88-vdW": 0.62, "RPBE": 0.68, "range": "0.17 eV, 29% of their mean size (0.11 eV without RPBE)", "signs": "agree"}, "rates": {"about": "By transition-state theory, at kT/h over the highest in free energy of the top and the two sides, with no tunnelling, diffusion or count of equivalent paths. Where two fragments meet, a constant is per site, and is to be multiplied by both coverages. The adsorbate's atoms vibrate harmonically on a rigid slab, with imaginary modes and those under 50 cm⁻¹ raised to that, which understates the entropy of what is loosely bound.", "°C": [200, 300, 400], "forward": {"rev-vdW-DF2_zero_point_change_to_the_top_eV": -0.13, "rev-vdW-DF2_prefactor_over_the_top_at_300_°C_per_s": "7.7e+12", "log10_rate_constant_per_s": {"rev-vdW-DF2": [0.1, 2.4, 4.0], "r²SCAN+rVV10": [-0.6, 1.8, 3.5], "optB88-vdW": [-0.5, 1.9, 3.6], "RPBE": [-0.7, 1.7, 3.4], "range": [0.8, 0.7, 0.6], "range_without_RPBE": [0.7, 0.6, 0.5]}}, "backward": {"rev-vdW-DF2_zero_point_change_to_the_top_eV": -0.09, "rev-vdW-DF2_prefactor_over_the_top_at_300_°C_per_s": "6.2e+12", "log10_rate_constant_per_s": {"rev-vdW-DF2": [5.5, 6.8, 7.7], "r²SCAN+rVV10": [4.4, 5.8, 6.9], "optB88-vdW": [5.7, 6.9, 7.8], "RPBE": [6.1, 7.3, 8.1], "range": [1.7, 1.5, 1.2], "range_without_RPBE": [1.3, 1.1, 0.9]}}}, "in_rev-vdW-DF2": {"apart": {"CH3C(CH2)(CH3)NH2*": "C to 2 W; H to 1 W; N to 1 W", "O*": "O to 3 W", "CH3C(CH)(CH3)NH2*": "C to 3 W; H to 1 W; N to 1 W", "OH*": "O to 3 W"}, "along_the_path": {"before": {"eV_against_the_top_on_the_structures_mesh": -1.19, "parting_C1–H2_Å": 1.14, "forming_H2–O16_Å": 2.3, "bonded": "C to 2 W; H to 1 W; N to 1 W; O to 3 W"}, "top": {"eV_against_the_top_on_the_structures_mesh": 0.0, "parting_C1–H2_Å": 1.59, "forming_H2–O16_Å": 1.17, "bonded": "C to 2 W; H to 1 W; N to 1 W; O to 3 W"}, "after": {"eV_against_the_top_on_the_structures_mesh": -0.26, "parting_C1–H2_Å": 2.52, "forming_H2–O16_Å": 0.98, "bonded": "C to 2 W; N to 1 W; O to 2 W"}}, "at_the_top": {"bonds_to_the_slab_Å": {"C1–W(s)": [2.23, 2.24], "H2–W(s)": [2.08], "N13–W(s)": [2.24], "O16–W(s)": [2.07, 2.12, 2.39]}, "own_bonds_Å": {"C1–C4": 1.54, "C4–C5": 1.53, "C4–C9": 1.53, "C4–N13": 1.52, "H2–O16": 1.17}, "bader_charge_e": -1.4, "bader_charges_e": {"C1": -0.72, "C4": 0.31, "C5": 0.01, "C9": 0.01, "N13": -1.04, "O16": -1.15}, "work_function_eV": {"clean": 5.02, "with_it": 4.08}, "d_band_centre_of_the_bonded_atoms_when_clean_eV": 0.0, "largest_move_of_a_slab_atom_Å": 0.12, "wavenumbers_cm-1": "1155i 41 89 118 197 233 247 277 292 312 363 396 410 469 507 533 541 579 687 764 887 907 941 986 1012 1034 1046 1129 1189 1223 1262 1342 1364 1424 1431 1435 1445 1451 1558 2800 2913 2925 2980 2991 3005 3013 3321 3386", "structure_Å": "C1 0.00 0.00 1.86; H2 -0.58 -1.48 1.90; H3 -1.02 0.07 2.29; C4 0.99 0.42 2.95; C5 1.50 -0.78 3.76; H6 2.17 -0.47 4.57; H7 2.03 -1.48 3.09; H8 0.65 -1.32 4.20; C9 0.33 1.45 3.89; H10 1.02 1.76 4.68; H11 0.00 2.33 3.31; H12 -0.56 1.00 4.36; N13 2.20 1.11 2.33; H14 2.27 2.07 2.68; H15 3.06 0.64 2.62; O16 -1.31 -2.26 1.40; W(s) 0.45 -1.29 0.10; W(s) -0.54 1.27 0.09; W(s) 2.25 1.28 0.10; W(s) -1.41 -3.91 0.06; W(s) -2.48 -1.30 -0.01"}}, "run_times": ["a search for a fragment's poses with the learned potential PET-MAD (79 atoms): 368 s on 16 vCPUs (Intel Xeon).", "a search for a step's saddles with the learned potential PET-MAD (80 atoms): 2,067 s on 16 vCPUs (Intel Xeon).", "rev-vdW-DF2 search for a saddle and its ends in our DFT code, with the learned potential PET-MAD choosing the steps (80 atoms): 1,443 s on 16 vCPUs (AMD EPYC).", "rev-vdW-DF2 relaxation of a slab in our DFT code (64 atoms): 78 s on 16 vCPUs (Intel Xeon).", "rev-vdW-DF2 single point on a slab in our DFT code, with a search for lower electronic states, 3 runs (64 to 80 atoms): 122 to 361 s each on 16 vCPUs (AMD EPYC, Intel Xeon).", "r²SCAN+rVV10 single point on a slab in our DFT code, with a search for lower electronic states, 2 runs (64 to 80 atoms): 151 to 222 s each on 16 vCPUs (AMD EPYC, Intel Xeon).", "optB88-vdW single point on a slab in our DFT code, with a search for lower electronic states, 2 runs (64 to 80 atoms): 45 to 214 s each on 16 vCPUs (AMD EPYC, Intel Xeon).", "RPBE single point on a slab in our DFT code, with a search for lower electronic states, 2 runs (64 to 80 atoms): 29 to 65 s each on 16 vCPUs (AMD EPYC, Intel Xeon).", "searches for saddles and their ends with a learned potential, and not DFT (80 atoms): 7 s on one shared H100.", "rev-vdW-DF2 force constants of an adsorbate by finite differences in our DFT code, 3 runs (80 atoms): 1,071 to 2,554 s each on 16 vCPUs (Intel Xeon)."]}